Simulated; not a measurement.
{"formula": "NdAg2Si2", "space_group": "I4/mmm", "property": "orbital make-up of the electronic states", "method": {"name": "r²SCAN, with Löwdin's projections of the states", "program": "our DFT code", "known_error": "In our tests on 61 crystals, our DFT code and VASP agreed within 0.05 eV on a centre and 1 point on a share nine times in ten, but another choice of orbitals often changes a share by 10 to 60% of itself, and typically moves a centre by 0.1 eV, or by 0.3 for an early metal's d and 0.7 for a metal's p."}, "notes": ["Our DFT code projects the states on free atoms' orbitals, made orthogonal by Löwdin's method, and our own script averages over energy, so counts and shares are approximate.", "A shell's centre is the mean energy of the middle 80% of its filled states, over all its element's atoms, and its marks are the means around their 10% and 90% points. Its count includes its share of the bonds, so a formally empty shell has one too.", "Energies are from the Fermi level, and states are counted down to −12 eV, or −17 for Nd 5d and Si 3p. A shell may have gaps between its marks, so its centre is a mean and needn't be a level. Weight in a distant band can pull a mark far out, and the centre too.", "Densities of states are of both spins, and are converged to about 5%, except beside narrow peaks and in dips. Those at the Fermi level are averaged over about 0.1 eV, so beside a steep edge they take in its tail.", "The rest of the states lies in shells that aren't named, such as most elements' outer s, or in no orbital, as between the atoms. Most metals' empty p shells aren't projected on, so their neighbours' counts and shares take in part of that weight.", "The d shell of Nd is wide enough to take in part of the neighbours' states, so its weight in the filled states and at the Fermi level can be too high.", "The remaining notes are on the crystal's structure and ground state.", "Nd is calculated as trivalent, with its 4f electrons held in the core, so their moment and levels are left out. Its PAW file is pslibrary's, regenerated with an added f projector that was set by agreement with VASP."], "values": {"filled_shells": {"Nd 5d": {"electrons_per_atom": 2.3, "centre_eV": -2.66, "lower_mark_eV": -7.6, "upper_mark_eV": -0.5}, "Ag 4d": {"electrons_per_atom": 9.7, "centre_eV": -5.67, "lower_mark_eV": -6.7, "upper_mark_eV": -4.2}, "Si 3p": {"electrons_per_atom": 3.2, "centre_eV": -3.4, "lower_mark_eV": -6.9, "upper_mark_eV": -1.0}}, "states_at_the_fermi_level_per_eV_per_atom": 0.21, "mean_states_per_eV_per_atom_in_ranges_from_the_fermi_level": {"−1.5 to 0 eV": 0.32, "−0.3 to 0 eV": 0.26, "0 to 0.3 eV": 0.19, "0 to 1.5 eV": 0.27}, "shares_at_the_fermi_level_percent": {"Si 3p": 41, "Nd 5d": 38, "Ag 4d": 9, "the rest": 13}, "states_at_the_fermi_level_per_eV_per_atom_of_its_element": {"Nd 5d": 0.4, "Ag 4d": 0.048, "Si 3p": 0.22}}, "structure": {"cell": {"a": 4.233, "c": 10.663}, "sites": [["Nd", "2a", 0, 0, 0], ["Ag", "4d", 0, 0.5, 0.25], ["Si", "4e", 0, 0, 0.391]], "relaxed_in": "r²SCAN", "starting_structure": "a measured one from the Crystallography Open Database"}, "ground_state": {"method": "r²SCAN", "program": "our DFT code", "energy_above_hull_meV_per_atom": 0, "magnetic_order_without_4f_moments": "none"}, "notes_on_the_results": {"notes": ["Within 1.5 eV of the Fermi level the density of states, per eV and atom and averaged over about 0.1 eV, is highest (0.57) at the lower end of that range. Within 1.5 eV of the Fermi level it is lowest (0.18) at +0.30 eV."]}, "run_times": {"this_property": ["Our DFT code, r²SCAN single point with density of states (5 atoms, 9×9×9 k-mesh, 17×17×17 k-mesh for the density of states): 27 s on 4 vCPUs (AMD EPYC)."]}}